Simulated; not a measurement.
{"formula": "Ba2GeTe2Se2", "space_group": "P2_1/m", "property": "point defect", "of": {"defect": "Al on Ge's site"}, "method": {"name": "r²SCAN+rVV10 supercell at one k-point, searched from several starting structures in PBEsol, corrected for its size, and set against HSE06's band edges", "program": "VASP 6.6.1, with our DFT code for the band edges and the permittivity, and pydefect 0.10.1 for the correction", "known_error": "Twenty-four acceptors' levels were 0.26 eV from measured ones on average, and mostly too deep; formation energies were 0.5 eV off for Schottky and Frenkel pairs, nearly all in halides, and a like calculation of neutral oxygen vacancies was 0.8 eV off."}, "notes": ["Charges from +1 to −1 were calculated, in a supercell of 56 atoms whose images lie 12.3 Å apart. There, at one mean-value k-point, away from Γ, VASP relaxed eight defect structures with PBEsol, and then, with r²SCAN+rVV10, the best at each charge that the defect held. A relaxation stops, often at its first step in the second functional, once it is predicted to gain under 4 meV more in the first or 8 meV in the second, and that gain is counted. One that runs out of steps may have up to 50 meV left. The size correction (after Kumagai and Oba) uses a static permittivity of 11.3 to 14.1 by axis.", "Only the nearest neighbours are listed, so longer bonds may be left out.", "The remaining notes are on the crystal's structure and ground state.", "Without spin–orbit coupling, a narrow gap in r²SCAN+rVV10 of a compound of Sb, Te, Hg or Tl can be too wide as well as too narrow.", "With spin–orbit coupling a gap in r²SCAN+rVV10 is usually too narrow, so it needn't be nearer the real one than the gap without."], "caution": "Some of these results are doubtful; see the notes after them.", "structure": {"cell": {"a": 7.429, "b": 7.211, "c": 9.296, "beta": 108.36}, "sites": [["Ba", "2e", 0.219, 0.25, 0.0546], ["Ba", "2e", 0.2292, 0.25, 0.5568], ["Ge", "2e", 0.7856, 0.25, 0.1989], ["Te", "2e", 0.6062, 0.25, 0.3955], ["Te", "2e", 0.6144, 0.25, 0.9112], ["Se", "4f", 0.0039, 0.0041, 0.7458]], "relaxed_in": "r²SCAN+rVV10", "starting_structure": "a calculated one from the Materials Project"}, "values": {"host_band_gap_eV": 1.55, "stable_charges": [0, -1], "further_charges_may_be_stable": true, "transition_levels": [{"charges": "0/-1", "above_valence_band_eV": null, "below_conduction_band_eV": null}], "formation_energy_with_fermi_level_at_valence_band_top_eV": {"0": null, "-1": 0.98}, "formation_energy_with_fermi_level_in_mid_gap_eV": 0.21, "growth_for_these_energies": {"favours_the_defect": "most", "chemical_potentials_from_elements_at_0_K_eV": {"Al": -1.82, "Ge": -0.3}, "in_equilibrium_with": ["solid BaTe from the Materials Project", "solid Ba₂GeTe₅ (structure by analogy)", "solid Ba₅Al₂Se₈ (structure by analogy)", "solid BaAl₂Se₄ from the Materials Project"]}}, "ground_state": {"method": "r²SCAN+rVV10", "program": "our DFT code", "energy_above_hull_meV_per_atom": 0, "magnetic_order": "none"}, "notes_on_the_results": {"notes": ["Aligned by the mean electrostatic potential, HSE06's valence-band top lies 0.24 eV below r²SCAN+rVV10's, and its conduction-band bottom 0.19 eV above r²SCAN+rVV10's, whose gap is 1.11 eV with the supercell's settings. These values leave out spin–orbit coupling, which narrows the ground state's gap by 0.11 eV. Unless it is said below, a deep level stays put while those edges move, so its depth changes by that edge's shift.", "The level (0/−1) isn't settled: at a charge of 0, the search for a trapped hole found only one that has at most a quarter of its orbital on any one atom, and whose depth this method can't give. Such a carrier can still be a small polaron that one atom shares with its neighbours. By r²SCAN or r²SCAN+rVV10, with the self-interaction taken out, most that we examined had over two thirds of their orbital on seven atoms. It isn't known whether the defect can turn positive.", "At a charge of −1, it has 2 Se at 2.36 Å and 2 Te at 2.61 Å, where Ge had 2 Se at 2.36 Å and 2 Te at 2.58 Å.", "These further numbers aren't settled. A state at a charge of 0 isn't counted, since a carrier might trap itself more deeply. If it is counted, then by r²SCAN+rVV10's own states, at +1, 0 and −1, (0/−1) lies 0.00 eV above the valence-band top. A carrier in a wide orbital is counted from its band edge there, and moves with it from r²SCAN to HSE06. The energy of a hole in a wide orbital depends on the cell. At its one k-point, the perfect crystal's highest filled level lies 0.21 eV below the valence-band top. At a charge of 0 the search for a trapped hole found one that is bound by 0.30 eV, but only 22% of it lies on its leading atom. The distortion that traps the hole costs 0.19 eV, so that its light would peak at 1.06 eV.", "These numbers aren't settled, and are only for information. With the Fermi level at the valence-band top, the formation energy came out at 0.94 eV or less at a charge of 0. A bound isn't a run's energy, but that of the next charge with a weakly bound carrier added.", "With the Fermi level at the valence-band top, the formation energy is 1.27 eV at a charge of +1. By these runs that charge is never stable, and in a larger cell the defect may not keep it.", "With the Fermi level less than 0.57 eV below the conduction-band bottom its energy is below zero, so it would form until it had pushed the Fermi level back."]}, "run_times": {"this_property": ["Our DFT code, r²SCAN single point (14 atoms, 24 k-points): 16 s on 4 vCPUs (AMD EPYC).", "Our DFT code, r²SCAN single point (14 atoms, 90 k-points): 15 s on 16 vCPUs (AMD EPYC).", "Our DFT code, r²SCAN single point with band energies (14 atoms, 24 k-points, bands at 75 k-points): 16 s on 16 vCPUs (AMD EPYC).", "Our DFT code, r²SCAN single point with band energies (14 atoms, 24 k-points, bands at 22 k-points): 26 s on 4 vCPUs (AMD EPYC).", "Our DFT code, HSE06 single point with band energies (14 atoms, 36 k-points, bands at 3 k-points): 3.2 min on 32 vCPUs (AMD EPYC).", "Our DFT code, r²SCAN single point with band energies (14 atoms, 40 k-points, bands at 4 k-points): 19 s on 4 vCPUs (AMD EPYC).", "Our DFT code, r²SCAN DFPT Γ-point phonons, permittivity and Born charges with their ground state (14 atoms, 60 k-points, further k-points of its own for the field's response): 3.7 min on 16 vCPUs (AMD EPYC).", "pydefect, finite-size charge corrections, 17 runs: 2 to 4 s each on 4 vCPUs, summing to 41 s.", "Its runs, timed or not, include those on the perfect crystal, and any on an element, but not those behind its hull of competing phases."]}}